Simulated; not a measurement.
{"material": "amorphous As₃₉Se₄₈Te₁₃", "nominal_atomic_percent": {"As": 39.0, "Se": 48.0, "Te": 13.0}, "how_its_cells_were_made": "A learned potential (a NEP) cooled 6 melts of about 100 atoms (starting temperature 1200 K) at 0.7 K/ps, under 0.3 GPa, and another, PET-MAD, annealed them. VASP, in r²SCAN+rVV10 without spin, then relaxed each glass's atoms and volume at 0 K. The melts were cooled under a load, which was chosen to bring six trial glasses near their measured densities. So fast a quench leaves more disorder than a real glass has, and the composition may really crystallise or unmix.", "cell": "Number 1 of 6. One cell's values scatter about the glass's.", "atoms_in_the_cell": {"As": 38, "Se": 47, "Te": 13}, "structure": {"method": "A learned potential's quench, last relaxed in r²SCAN+rVV10 by our DFT code.", "cubic_cell_side_angstrom": 14.308, "positions_angstrom": {"As": [[5.09, 5.25, 5.89], [12.3, 3.28, 5.48], [10.7, 13.56, 4.62], [7.25, 5.45, 11.48], [4.07, 13.88, 10.98], [5.52, 8.61, 8.87], [3.56, 9.37, 2.92], [4.18, 6.44, 1.47], [0.77, 5.52, 11.26], [0.79, 2.83, 1.87], [2.39, 2.16, 4.77], [13.04, 10.06, 1.86], [14.29, 13.48, 2.89], [9.52, 13.53, 9.66], [12.95, 2.55, 10.67], [8.85, 12.65, 13.74], [6.01, 2.42, 3.46], [4.34, 8.61, 6.66], [5.92, 11.99, 7.93], [12.65, 0.19, 1.34], [5.47, 0.54, 0.05], [9.08, 10.74, 6.17], [13.37, 8.49, 5.04], [9.61, 5.05, 12.03], [3.93, 3.73, 3.56], [11.71, 7.41, 0.24], [12.19, 11.57, 10.18], [8.33, 2.01, 11.07], [6.93, 3.69, 0.05], [3.46, 5.59, 9.12], [4.19, 1.57, 7.9], [9.65, 1.54, 4.35], [8.69, 5.94, 4.83], [11.62, 6.23, 7.35], [2.51, 9.09, 13.56], [14.09, 8.65, 10.58], [0.47, 0.17, 12.8], [2.07, 8.87, 7.64]], "Se": [[10.94, 9.66, 0.69], [2.51, 3.09, 7.02], [5.75, 5.42, 8.22], [10.3, 0.69, 11.48], [9.5, 3.85, 9.92], [11.89, 5.65, 5.03], [7.76, 0.71, 9.03], [11.0, 13.9, 7.71], [12.71, 8.43, 7.36], [11.82, 9.33, 10.94], [13.5, 7.69, 1.87], [12.98, 6.37, 10.61], [2.1, 6.45, 7.3], [10.7, 13.27, 2.13], [4.21, 12.83, 0.61], [6.46, 6.87, 4.75], [0.67, 3.85, 4.07], [11.5, 2.69, 3.27], [1.29, 9.47, 5.44], [6.59, 6.06, 13.74], [9.24, 3.25, 13.75], [6.95, 13.83, 12.73], [13.35, 12.88, 13.94], [3.88, 7.61, 10.35], [12.52, 3.16, 13.0], [6.52, 3.25, 5.68], [12.4, 10.54, 4.2], [8.81, 11.05, 11.92], [8.09, 10.98, 8.36], [5.35, 10.68, 5.93], [7.36, 4.12, 2.35], [2.59, 6.69, 13.93], [0.89, 3.32, 10.38], [2.77, 7.13, 3.33], [5.21, 8.63, 1.33], [3.07, 3.52, 1.31], [13.49, 0.46, 4.76], [10.11, 2.59, 6.45], [0.17, 9.2, 12.95], [2.62, 0.26, 9.16], [1.95, 10.25, 1.33], [13.68, 0.25, 10.66], [0.07, 11.39, 9.54], [8.39, 12.79, 5.11], [4.73, 10.79, 9.6], [10.07, 6.15, 1.48], [1.78, 0.6, 2.12]], "Te": [[0.37, 13.62, 6.77], [2.19, 12.55, 12.27], [8.46, 7.64, 10.63], [2.61, 12.46, 5.78], [9.11, 7.03, 7.19], [0.12, 4.78, 13.72], [4.1, 1.74, 12.45], [5.92, 12.54, 2.52], [9.51, 7.9, 3.27], [11.48, 11.39, 7.39], [4.56, 0.17, 5.64], [8.01, 8.87, 13.14], [7.89, 11.01, 1.32]]}}, "density": {"method": "The volume that VASP's r²SCAN+rVV10 gave after the learned potential's quench.", "known_error": "It was about 4% under the measured density in 32 chalcogenide glasses and films.", "g_per_cm3": 4.66}, "thermal_conductivity": {"method": "Calculated by the harmonic theory of Allen and Feldman, in r²SCAN+rVV10 without spin, by our plane-wave PAW DFT code. That relaxed the cell's atoms again at its volume, to 0.003 eV/Å, and found its force constants by perturbation theory, at 300 eV and Γ. They were interpolated to 4×4×4 wavevectors, with the long-ranged forces of the Born charges. A mode's diffusivity sums its couplings to the others by the heat flux, and we gave that sum's delta function a Gaussian's standard deviation of 0.37 meV, which is four spacings of the lower half of the modes. The modes have Bose–Einstein statistics, and the structure is frozen at every temperature. Anharmonicity, the long free paths of sound waves, any electrons' heat and a film's interfaces are left out.", "known_error": "It usually reads low, and it failed its check on changes. For about 35 chalcogenide glasses and films at room temperature, it gave a median of about 0.75 of the measured value, and 0.6 to 1.15 for eight in ten. Most bulk selenides read about 0.7, as did Ge₂Sb₂Te₅, the best-measured film, while one laboratory's films and two Te-rich glasses mostly read high. It followed the changes among bulk Ge–Ga–Se glasses, but among like tellurides it did worse than assuming none. Other temperatures are unchecked, and many such glasses soften or crystallise below 600 K.", "at_300_k_w_per_m_k": 0.133, "along_x_y_and_z_at_300_k_w_per_m_k": [0.123, 0.145, 0.13], "by_temperature_w_per_m_k": {"100 K": 0.12, "150 K": 0.127, "200 K": 0.13, "250 K": 0.132, "300 K": 0.133, "400 K": 0.133, "500 K": 0.134, "600 K": 0.134}}, "dielectric_response": {"method": "Perturbation theory in r²SCAN+rVV10 by our DFT code, on one shifted k-point, with the ions' part from the harmonic modes at Γ. One soft mode can dominate that part in a cell.", "known_error": "These weren't checked against measurements, and defect levels in a quenched cell's gap can inflate them. In 99 chalcogenide cells the electronic constant was a median 6% above that of a method in VASP, and the static one 9%.", "electronic_dielectric_constant": 9.75, "static_dielectric_constant": 15.1, "mean_born_charges_e": {"As": 1.62, "Se": -1.28, "Te": -0.11}}, "run_times": ["r²SCAN+rVV10 relaxation, perturbation theory with a field and Allen–Feldman sums in our DFT code (98 atoms): 1,103 s on 16 vCPUs (AMD EPYC)."]}